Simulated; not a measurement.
{"formula": "Yb2Co12P7", "space_group": "P-6", "property": "magnetic moments under pressure", "method": {"name": "r²SCAN, from cells of slightly less and more volume with the shape and atoms relaxed, at 0 K", "program": "dft", "known_error": "In our tests of r²SCAN on three strongly magnetic metals, the net moment's fall with pressure was within 12% of the measured one in two of them, but three times too small in YFe₂, and in 29 crystals whose d ln m/d ln V was 1 or more, another meta-GGA found no magnetic order in half, and typically differed by a factor of two in the rest."}, "notes": ["The values leave out spin–orbit coupling.", "The remaining notes are on the crystal's structure and ground state.", "r²SCAN binds trivalent Yb too weakly, by about 0.6 eV for each Yb atom beyond its usual error, and divalent YbCl₂ by 0.4, in our tests against measurement. It also puts Yb's filled 4f levels too high, which narrows the gap of a compound of divalent Yb or closes it.", "r²SCAN can give a metal moments that are too large, or that the real one lacks, and can choose the wrong order."], "caution": "Some of these results are doubtful; see the notes after them.", "values": {"log_moment_slope_with_log_volume": 1.2, "hydrostatic_bulk_modulus_GPa": 195}, "structure": {"cell": {"a": 8.9, "c": 3.588}, "sites": [["Yb", "1a", 0, 0, 0], ["Yb", "1d", "1/3", "2/3", 0.5], ["Co", "3j", 0.0934, 0.3909, 0], ["Co", "3j", 0.3931, 0.2167, 0], ["Co", "3k", 0.0513, 0.7649, 0.5], ["Co", "3k", 0.5459, 0.1225, 0.5], ["P", "1e", "2/3", "1/3", 0], ["P", "3j", 0.0808, 0.6339, 0], ["P", "3k", 0.2612, 0.0432, 0.5]], "relaxed_in": "r²SCAN", "starting_structure": "a measured one from the Crystallography Open Database"}, "ground_state": {"method": "r²SCAN", "program": "dft", "energy_above_hull_meV_per_atom": 0, "magnetic_order": "ferromagnetic"}, "notes_on_the_results": {"notes": ["With 2% less and more volume (steps of 0.02 in ln V), and the shape and atoms relaxed, in the same magnetic order, the pressure changes by +4.09 and −3.70 GPa, which is a bulk modulus of 195 GPa. Each 1% of volume changes a by 0.30% and c by 0.40%.", "The integral of the spin density's size, which is 0.51 μB per atom, changes by −2.52% when squeezed and by +2.28% when stretched, so d ln m/d ln V is 1.20. The net moment changes by −0.144 and +0.132 μB per formula unit.", "Its elastic constants didn't settle whether the structure is mechanically stable, and these results are for it with its symmetry kept.", "The remaining notes are on the crystal's structure and ground state.", "Spin–orbit coupling takes the ground state's density of states at the Fermi level from 0.46 to 0.76 per eV per atom. So large a change may come from a sharp peak, and is then unreliable."]}, "run_times": {"this_property": ["r²SCAN relaxation in a fixed cell, 5 runs (21 atoms, 504 k-points, spin-polarised): from 8.4 min (2 steps) to 20 min (5 steps) on 16 vCPUs (AMD EPYC), summing to 68 min."]}}